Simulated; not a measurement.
{"formula": "Ba2HoTaO6", "space_group": "I4/m", "property": "Bader charges", "method": {"name": "r²SCAN, with Bader's analysis of the density", "program": "our DFT code", "known_error": "In our tests on ten compounds of lanthanides with 4f in the core, our DFT code's charge on the lanthanide was 0.03 to 0.08 e higher than VASP's, and no other element's differed by more."}, "notes": ["A Bader charge is not an oxidation state: in a salt it's usually smaller, and in an alloy it also counts how the atoms share the space.", "Our own script averages the atoms' charges, and gives any maximum of the density on a bond between two like atoms of a non-metal or metalloid to those atoms.", "The values leave out spin–orbit coupling.", "The remaining notes are on the crystal's structure and ground state.", "Ho is calculated as trivalent, with its 4f electrons held in the core, so their moment and levels are left out. Its PAW file is pslibrary's, regenerated with an added f projector that was set by agreement with VASP.", "The gap in r²SCAN is usually too narrow, but the 4f levels that are left out, above all Pr's and Tb's, can really lie inside a wide gap, and make the real one narrower still.", "With spin–orbit coupling a gap in r²SCAN is usually too narrow, so it needn't be nearer the real one than the gap without.", "The ground state's values with spin–orbit coupling are our DFT code's without it, plus the changes that VASP finds in r²SCAN, since our DFT code can't add it with our PAW files that hold 4f electrons in the core."], "caution": "The crystal's structure or ground state is in some doubt; see the notes after the results.", "values": {"mean_charges_e": {"Ba": 1.58, "Ho": 2.17, "Ta": 3.0, "O": -1.39}, "mean_basin_volumes_Å3": {"Ba": 22.7, "Ho": 12.5, "Ta": 8.9, "O": 13.8}}, "structure": {"cell": {"a": 5.954, "c": 8.454}, "sites": [["Ba", "4d", 0, 0.5, 0.25], ["Ho", "2a", 0, 0, 0], ["Ta", "2b", 0, 0, 0.5], ["O", "4e", 0, 0, 0.2638], ["O", "8h", 0.2423, 0.2856, 0]], "relaxed_in": "r²SCAN", "starting_structure": "a calculated one from the Materials Project"}, "ground_state": {"method": "r²SCAN", "program": "our DFT code", "energy_above_hull_meV_per_atom": 0, "magnetic_order_without_4f_moments": "none"}, "notes_on_the_results": {"notes": ["The remaining notes are on the crystal's structure and ground state.", "The ground state's band edges weren't searched for again with spin–orbit coupling, so its gap with that may be too wide."]}, "run_times": {"this_property": ["Our DFT code, r²SCAN single point with Bader charges (10 atoms, 245 k-points): 10 s on 4 vCPUs (AMD EPYC)."]}}